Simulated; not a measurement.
{"step": "Ru(acac)2(CO)2* + H* → Ru(acac)(CO)2* + Hacac*", "abbreviations": {"Hacac": "acetylacetone (enol), C5H8O2", "acac": "acetylacetonate, C5H7O2"}, "face": "CsCl-type RuSi(110)", "about": "Part of a network of reactions for the thermal atomic layer deposition of RuSi on itself. The slab was cut from the crystal at rev-vdW-DF2's lattice (a = 2.931 Å), and is 6.3 Å thick, with its lowest 50% of atoms held and Ru and Si outermost. In rev-vdW-DF2 it had the lowest surface energy of 8 endings of 5 low-index faces that aren't polar, each in its smallest cell, at chemical potentials midway between those of the film's equilibria with its two neighbouring solids. In rev-vdW-DF2's tests of this slab with Cl, CO and an adatom, a finer k-mesh than the energies' moved an energy of adsorption by up to 0.03 eV (1.5%), a wider cell (where the site was the same) by 0.02 eV (1.1%), and more held layers by 0.04 eV (2.2%), where the percentages are of those energies' mean size. The film is taken to be this form of the crystal, though it may grow in another, or be amorphous.", "method": "Plane-wave PAW DFT in our DFT code. rev-vdW-DF2 made the structures and vibrations, from starts that learned potentials proposed, and r²SCAN+rVV10, optB88-vdW and RPBE are single points on those structures. optB88-vdW is close kin to rev-vdW-DF2, so their agreement shows little, and RPBE has no dispersion, so it binds large fragments too weakly. A star marks what is adsorbed. Each fragment is alone in its cell on a clean face, where a film that grows is crowded and rough. Energies are electronic, with no zero-point energy unless they say so. The slab is Ru56Si56, with its lowest 56 atoms held, in a cell of 1.70 nm² by 27.5 Å, with a dipole correction. Its k-mesh is 2×2 shifted for structures and 3×3 for energies, which are extrapolated from a Gaussian smearing of 0.2 eV. Each energy had a search for lower electronic states. rev-vdW-DF2's also tested for a magnet, and the other methods have spin only where it found one. Reactants and products are each at their lowest found, and apart, from runs that aren't among those timed here. For a metal complex that any cycle doses, a whole silane, H2, O2, O3 and N2O, that is only among the forms in which it lands from the gas.", "search": "The learned potential PET-MAD began 64 scans, and refined the lowest. Another learned potential climbed from 32 copies of the lowest tops.", "known_errors": ["Against 9 binding energies of H, O and small molecules on Ru, Rh and Ir, derived from measurements, the mean absolute error was 0.33 eV (29% of the mean size) in rev-vdW-DF2, 0.49 (43%) in r²SCAN+rVV10, 0.33 (29%) in optB88-vdW and 0.29 (25%) in RPBE. In rev-vdW-DF2, all of them were too strong. RPBE's error is mostly that of NH₃ and two alkanes, which it binds too weakly or not at all. In rev-vdW-DF2, 7 differences between them of over 0.2 eV (0.61 on average) were 25% off, and 100% had the right sign. So rev-vdW-DF2 missed our pass mark (0.2 eV and 25%, with differences under 50% off and 85% right in sign). Trends between faces are barely tested. No measured case had a halogen, a precursor or a large ligand, or was on Mo or a compound.", "In all 26 whole reactions that were checked against tabulated enthalpies (of metal halides, carbonyls and RuO₄), all four methods put the way from the gaseous precursor to the film too far uphill, by a mean 1.6 to 1.9 eV a molecule (47% to 57% of the mean size). Their spread doesn't show this error, and how it's shared among the steps is unknown.", "A random 162 steps were searched again on PET-MAD alone, about three times as hard and from another seed. In rev-vdW-DF2 its top was over 0.1 eV lower (about 14% of a typical barrier) in 24, and that much higher in 11. Only 10 of the lower ones were converged saddles that lead to the products, and those were at most 0.5 eV lower.", "As a test of the program alone, VASP made r²SCAN+rVV10 single points on the same structures for 1099 steps of smaller fragments without spin. Its barriers differed from our DFT code's by a mean 0.004 eV (0.6% of their mean size), and by at most 0.03."], "outcome": "Its barrier is unknown, which doesn't show that the step is slow. DFT converged no saddle on the lowest proposed path, and gave no sound estimate of its top.", "reaction_energy_eV": {"rev-vdW-DF2": -1.47, "r²SCAN+rVV10": -1.42, "optB88-vdW": -1.35, "RPBE": -1.25, "range": "0.22 eV, 16% of their mean size (0.12 eV without RPBE)", "signs": "agree"}, "notes": ["Ru(acac)2(CO)2* is taken as it lands from the gas, with no full bond from its Ru to the slab. A form with one may be much lower, and may be the one in which it lands on another face.", "Whatever has over nine atoms other than H is in a wider cell than the rest. Each energy is taken against its own cell's clean slab."], "run_times": ["a search for a fragment's poses with the learned potential PET-MAD (145 atoms): 1,781 s on 16 vCPUs (Intel Xeon).", "a search for a step's saddles with the learned potential PET-MAD (146 atoms): 10,843 s on 16 vCPUs (Intel Xeon).", "rev-vdW-DF2 search for a saddle and its ends in our DFT code, with the learned potential PET-MAD choosing the steps (146 atoms): 18,198 s on 16 vCPUs (Intel Xeon).", "rev-vdW-DF2 relaxation of a slab in our DFT code (112 atoms): 51 s on 16 vCPUs (AMD EPYC).", "rev-vdW-DF2 single point on a slab in our DFT code, with a search for lower electronic states, 2 runs (112 atoms): 35 to 478 s each on 16 vCPUs (AMD EPYC).", "r²SCAN+rVV10 single point on a slab in our DFT code, with a search for lower electronic states (112 atoms): 280 s on 16 vCPUs (AMD EPYC).", "optB88-vdW single point on a slab in our DFT code, with a search for lower electronic states (112 atoms): 97 s on 16 vCPUs (AMD EPYC).", "RPBE single point on a slab in our DFT code, with a search for lower electronic states (112 atoms): 56 s on 16 vCPUs (AMD EPYC).", "searches for saddles and their ends with a learned potential, and not DFT (146 atoms): 35 s on one shared H100.", "rev-vdW-DF2 relaxation of a held top in our DFT code, with the learned potential PET-MAD choosing the steps (146 atoms): 277 s on 16 vCPUs (Intel Xeon)."]}